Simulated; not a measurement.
{"material": "amorphous SiO₂/largely crystalline HfO₂ with an oxide layer of 50% Al and 50% Hg", "family": "dipole layers between amorphous silica and largely crystalline hafnia", "design": {"dopant": "Hg", "codopant": "Al", "share": 50}, "added_cations_1e14_per_cm2": {"Al": 3.63, "Hg": 3.63}, "method": "Learned potentials made this structure. NEP89 quenched the two films, and PET-MAD relaxed them, and then, with every mass set to 25 u, melted the middle of the stack at 5000 K, held it at 3200 K for 4.5 ps, cooled it to 1400 K in 9 ps and then to 100 K, and relaxed it. r²SCAN at 500 eV (PAW, Γ point, dipole correction) then relaxed it for up to 12 steps, towards 0.12 eV/Å. Atoms tagged 0 stayed where the potentials put them, and those tagged 2 moved as one body. The undoped stacks' and crystalline oxides' values were calculated beforehand in the DFT code, with the same PAW files. A threshold shift is the vacuum step of a blank, which is the same stack with a layer of HfO₂, less this stack's.", "check_against_measurements": "This method missed its check: for six elements, differences between mean shifts were 0.32 V off, where 0.25 was allowed and predicting no change gives 0.44. That supports a large change's direction, and not its size. The other quantities are unchecked. Measured with Al alone, in other stacks: +40 mV for each 10¹⁴/cm² (Suarez-Segovia et al., IEEE Electron Device Letters), and +0.12 V for 0.56 nm of its oxide (Zheng et al., IEEE Transactions on Electron Devices, 2022). No measured shift was compared for Hg.", "limits": "There is no silicon channel, gate metal or fixed charge, and the layer was put at the interface by hand. The potentials have no explicit long-range electrostatics. PET-MAD's energies favour large dipoles more than r²SCAN's do, so it probably exaggerates differences between layers. The slab's free faces can set its gap. The melt's height is fixed by an assumed volume for each oxide, which the added thickness mostly repeats.", "note": "This is one small glass. Its step scatters from glass to glass by 0.6 to 1.2 V, depending on the layer, so only the mean of many is a prediction. A state's shares are as the DFT code divides it among the atoms, and another division would give other shares.", "zero_of_the_shifts": "The blank only adds HfO₂ to HfO₂, which should shift nothing, yet its vacuum step lies 0.26 ± 0.05 V from that of the stack with no layer, for an unknown cause. So the zero of these shifts is unsure by about that much, and those from the blank were mostly more negative than the measured ones.", "threshold_shift_of_all_cells_V": {"mean": -0.323, "standard_error": 0.075, "cells": 103, "mean_from_the_stack_with_no_layer": -0.052}, "r2SCAN": {"vacuum_step_hafnia_less_silica_eV": -1.839, "slab_gap_eV": 1.71, "highest_filled_state_shares": {"Si": 0.0, "O": 0.93, "Hf": 0.03, "Hg": 0.01, "Al": 0.02}, "lowest_empty_state_shares": {"Si": 0.0, "O": 0.48, "Hf": 0.04, "Hg": 0.47, "Al": 0.01}, "threshold_shift_V": 0.296, "largest_force_left_eV_per_angstrom": 1.099, "dopants": {"Al": {"effective_coordination_number": 4.12, "oxygen_bond_angstrom": 1.788, "share_of_its_oxygens_on_Si": 0.14, "share_of_its_oxygens_on_Hf": 0.79}, "Hg": {"effective_coordination_number": 2.95, "oxygen_bond_angstrom": 2.153, "share_of_its_oxygens_on_Si": 0.25, "share_of_its_oxygens_on_Hf": 0.83}}, "Si_O_Si_bridges": 44, "oxygens_on_one_Si": 8, "O_O_bonds": 0}, "structure_from_the_learned_potentials": {"cell_angstrom": [10.5, 10.5, 29.0], "elements": "Si O Si Si Si O O O O Si O O Si O O O O O Si O O Si O O Si Si O Si O Si O O O O Si O O Si O Si O O O Si Si O Si Si Si O Si O O O Si O O O O O O O O Si O O O O O Si O O Hf O Hf O O O O O O Hf O O O Hf Hf O Hf O O Hf Hf Hf O O Hf O Hf O O Hf Hf Hf O Hf O O O Hf O O Hf Hf Hf O O O O O O Hf O O Hf O O O O O O O O O O Hf O O Hf Hf O O O O O O Hg O Al Al O Al O Hg Hg O O O Hg O Al O", "tags": "000010011100010000011100110110011101101110000110110000111001101111001000221212122212212122222111211121122122221122122121122111222221111112111111111111111111111111", "positions_angstrom": [[8.664, 9.329, 6.39], [10.185, 8.838, 6.329], [7.684, 6.596, 6.243], [7.259, 2.282, 8.669], [7.927, 8.687, 11.861], [2.057, 10.131, 6.311], [5.978, 1.662, 7.875], [2.455, 5.916, 11.387], [4.52, 7.452, 12.012], [2.751, 2.352, 9.27], [9.453, 3.037, 5.396], [3.985, 9.291, 7.786], [4.941, 5.082, 6.416], [10.162, 10.127, 9.782], [10.035, 4.465, 7.645], [1.264, 8.725, 8.374], [8.048, 9.364, 7.91], [1.68, 3.224, 8.442], [7.469, 8.053, 8.709], [1.741, 8.649, 13.495], [3.57, 7.319, 9.565], [2.24, 9.775, 12.477], [6.226, 5.941, 5.9], [8.746, 0.332, 5.779], [5.209, 4.335, 9.343], [3.871, 6.457, 10.912], [8.416, 2.32, 7.553], [9.199, 0.637, 10.656], [4.137, 3.147, 9.451], [5.539, 1.998, 6.329], [4.389, 0.881, 6.059], [0.354, 7.518, 10.527], [8.645, 10.154, 11.817], [7.953, 1.351, 9.841], [3.386, 0.126, 7.1], [2.185, 1.997, 10.718], [0.456, 4.965, 10.062], [2.026, 5.938, 6.263], [7.786, 9.151, 16.239], [4.939, 9.027, 11.88], [6.708, 3.684, 9.287], [6.88, 1.986, 5.406], [7.811, 8.13, 5.642], [4.512, 8.522, 9.087], [0.859, 4.606, 8.559], [10.129, 1.797, 11.3], [1.123, 1.972, 11.953], [1.22, 8.806, 6.753], [0.85, 6.094, 11.175], [4.97, 5.297, 10.623], [9.922, 4.499, 6.016], [8.8, 5.603, 5.621], [1.813, 5.718, 7.864], [5.887, 7.891, 8.568], [5.344, 2.692, 16.235], [0.201, 8.72, 16.139], [6.435, 9.149, 12.436], [4.932, 5.23, 8.02], [3.539, 5.602, 5.798], [1.982, 9.438, 10.897], [1.484, 0.645, 12.825], [0.9, 5.006, 5.5], [4.871, 9.496, 10.325], [0.79, 8.952, 9.9], [7.814, 8.155, 10.289], [8.564, 7.619, 12.836], [4.967, 3.49, 6.105], [1.839, 7.519, 6.01], [0.495, 8.767, 19.826], [8.409, 1.913, 5.982], [7.998, 6.759, 7.857], [3.024, 1.074, 8.344], [6.122, 5.34, 22.078], [7.234, 3.59, 21.788], [4.674, 0.145, 19.467], [9.955, 0.088, 21.59], [8.256, 10.273, 18.968], [7.564, 1.841, 23.602], [8.649, 5.35, 19.567], [4.755, 1.837, 23.554], [9.954, 3.583, 21.586], [3.458, 0.087, 23.177], [7.718, 4.84, 12.736], [1.985, 0.086, 21.785], [7.235, 0.092, 21.788], [1.815, 8.543, 17.952], [0.87, 1.837, 22.067], [5.433, 5.265, 19.882], [0.872, 8.837, 22.07], [2.313, 8.838, 23.6], [2.313, 1.84, 23.593], [8.71, 3.587, 23.175], [0.872, 5.336, 22.068], [7.521, 1.7, 18.172], [8.728, 6.538, 15.518], [5.132, 4.146, 15.542], [6.123, 8.841, 22.076], [2.0, 4.83, 15.403], [4.667, 7.113, 19.413], [8.561, 2.15, 19.792], [4.706, 0.09, 21.594], [9.97, 6.854, 19.491], [9.828, 3.712, 19.434], [8.709, 0.09, 23.177], [7.566, 5.338, 23.604], [10.128, 0.417, 19.35], [10.007, 1.838, 23.546], [4.756, 5.339, 23.552], [1.984, 7.087, 21.786], [6.119, 1.84, 22.077], [0.695, 5.277, 20.032], [2.961, 6.711, 18.614], [3.458, 7.086, 23.178], [3.456, 3.587, 23.177], [7.095, 8.914, 18.089], [9.952, 7.086, 21.586], [4.756, 8.837, 23.55], [3.536, 9.072, 18.949], [2.313, 5.337, 23.598], [9.474, 1.504, 17.456], [3.442, 1.567, 18.843], [8.712, 7.088, 23.178], [7.566, 8.844, 23.603], [5.871, 1.82, 19.997], [4.544, 3.421, 19.376], [8.724, 7.709, 18.109], [4.705, 7.088, 21.593], [10.008, 5.335, 23.543], [4.705, 3.588, 21.594], [1.985, 3.589, 21.781], [10.008, 8.833, 23.546], [0.609, 6.834, 17.85], [5.922, 8.797, 19.952], [2.517, 9.952, 16.159], [1.19, 0.034, 18.172], [9.101, 5.804, 13.715], [6.666, 1.824, 15.771], [7.234, 7.091, 21.793], [2.31, 1.273, 16.959], [1.946, 5.34, 17.272], [0.651, 2.01, 19.994], [3.241, 4.105, 18.141], [9.829, 3.996, 14.926], [2.555, 7.442, 16.167], [0.204, 5.818, 12.591], [0.407, 4.003, 17.698], [7.255, 5.41, 17.512], [5.784, 3.029, 17.804], [9.897, 3.052, 16.512], [9.141, 8.006, 16.335], [5.941, 0.139, 17.91], [1.063, 3.632, 14.581], [3.87, 9.935, 12.681], [6.072, 10.317, 15.156], [6.358, 4.462, 14.054], [8.358, 3.607, 17.472], [1.291, 3.206, 12.922], [1.013, 2.256, 15.799], [4.521, 8.277, 15.575], [5.936, 7.136, 17.81], [1.645, 8.686, 15.203], [4.012, 1.822, 16.081]]}, "structure_after_r2SCAN": {"cell_angstrom": [10.5, 10.5, 29.0], "elements": "Si O Si Si Si O O O O Si O O Si O O O O O Si O O Si O O Si Si O Si O Si O O O O Si O O Si O Si O O O Si Si O Si Si Si O Si O O O Si O O O O O O O O Si O O O O O Si O O Hf O Hf O O O O O O Hf O O O Hf Hf O Hf O O Hf Hf Hf O O Hf O Hf O O Hf Hf Hf O Hf O O O Hf O O Hf Hf Hf O O O O O O Hf O O Hf O O O O O O O O O O Hf O O Hf Hf O O O O O O Hg O Al Al O Al O Hg Hg O O O Hg O Al O", "tags": "000010011100010000011100110110011101101110000110110000111001101111001000221212122212212122222111211121122122221122122121122111222221111112111111111111111111111111", "positions_angstrom": [[8.664, 9.329, 6.39], [10.185, 8.838, 6.329], [7.684, 6.596, 6.243], [7.259, 2.282, 8.669], [7.844, 8.826, 11.827], [2.057, 10.131, 6.311], [5.978, 1.662, 7.875], [2.356, 6.017, 11.486], [4.507, 7.449, 12.009], [2.754, 2.35, 9.253], [9.453, 3.037, 5.396], [3.985, 9.291, 7.786], [4.941, 5.082, 6.416], [10.091, 10.103, 9.783], [10.035, 4.465, 7.645], [1.264, 8.725, 8.374], [8.048, 9.364, 7.91], [1.68, 3.224, 8.442], [7.469, 8.053, 8.709], [1.474, 8.615, 13.218], [3.535, 7.34, 9.575], [2.124, 9.807, 12.37], [6.226, 5.941, 5.9], [8.746, 0.332, 5.779], [5.19, 4.329, 9.337], [3.778, 6.472, 10.919], [8.416, 2.32, 7.553], [9.158, 0.664, 10.608], [4.142, 3.124, 9.452], [5.539, 1.998, 6.329], [4.389, 0.881, 6.059], [0.305, 7.554, 10.534], [8.564, 10.278, 11.828], [7.897, 1.334, 9.83], [3.386, 0.126, 7.1], [2.194, 2.0, 10.709], [0.454, 4.979, 10.056], [2.026, 5.938, 6.263], [6.836, 9.222, 15.592], [4.85, 9.037, 11.88], [6.693, 3.681, 9.308], [6.88, 1.986, 5.406], [7.811, 8.13, 5.642], [4.512, 8.522, 9.087], [0.859, 4.606, 8.559], [10.091, 1.843, 11.191], [1.068, 2.011, 11.867], [1.22, 8.806, 6.753], [0.751, 6.116, 11.184], [4.84, 5.279, 10.622], [9.922, 4.499, 6.016], [8.8, 5.603, 5.621], [1.813, 5.718, 7.864], [5.887, 7.891, 8.568], [4.552, 3.166, 15.603], [-0.676, 9.051, 15.498], [6.344, 9.264, 12.438], [4.932, 5.23, 8.02], [3.539, 5.602, 5.798], [1.973, 9.526, 10.78], [1.389, 0.683, 12.765], [0.9, 5.006, 5.5], [4.81, 9.514, 10.339], [0.749, 8.96, 9.867], [7.772, 8.208, 10.303], [8.502, 7.82, 12.847], [4.967, 3.49, 6.105], [1.839, 7.519, 6.01], [-0.425, 9.175, 19.317], [8.409, 1.913, 5.982], [7.998, 6.759, 7.857], [3.024, 1.074, 8.344], [5.245, 5.752, 21.567], [6.356, 4.002, 21.277], [3.851, 0.544, 18.958], [9.078, 0.499, 21.079], [7.401, 10.616, 18.445], [6.687, 2.252, 23.091], [7.703, 5.701, 18.978], [3.878, 2.249, 23.043], [9.077, 3.994, 21.075], [2.58, 0.499, 22.666], [7.3, 5.161, 12.28], [1.108, 0.498, 21.274], [6.358, 0.504, 21.277], [0.899, 8.87, 17.637], [-0.007, 2.249, 21.556], [4.647, 5.708, 19.322], [-0.005, 9.249, 21.559], [1.436, 9.25, 23.089], [1.435, 2.252, 23.082], [7.832, 3.999, 22.664], [-0.006, 5.748, 21.557], [6.676, 2.115, 17.737], [7.974, 6.637, 15.193], [4.413, 4.625, 14.905], [5.245, 9.253, 21.565], [1.188, 5.198, 15.118], [3.748, 7.496, 18.971], [7.74, 2.467, 19.32], [3.829, 0.502, 21.083], [8.983, 7.218, 19.029], [8.948, 4.085, 18.955], [7.832, 0.501, 22.666], [6.689, 5.75, 23.093], [9.296, 0.791, 18.806], [9.13, 2.25, 23.035], [3.879, 5.75, 23.042], [1.107, 7.499, 21.275], [5.242, 2.252, 21.566], [-0.245, 5.693, 19.507], [1.944, 7.146, 18.442], [2.581, 7.498, 22.667], [2.578, 3.999, 22.666], [6.213, 9.314, 17.626], [9.075, 7.498, 21.075], [3.878, 9.249, 23.039], [2.719, 9.478, 18.418], [1.436, 5.749, 23.088], [8.597, 1.709, 16.92], [2.654, 1.949, 18.278], [7.834, 7.499, 22.667], [6.688, 9.255, 23.092], [5.054, 2.206, 19.443], [3.784, 3.86, 18.853], [7.764, 8.052, 17.577], [3.827, 7.499, 21.082], [9.13, 5.747, 23.032], [3.827, 3.999, 21.084], [1.108, 4.001, 21.27], [9.13, 9.244, 23.035], [-0.398, 7.227, 17.385], [5.091, 9.167, 19.393], [1.926, 10.149, 15.607], [0.381, 0.368, 17.594], [8.657, 5.877, 13.428], [5.932, 2.441, 15.028], [6.357, 7.503, 21.282], [1.673, 1.519, 16.45], [1.019, 5.725, 16.955], [-0.198, 2.378, 19.458], [2.436, 4.602, 17.764], [9.178, 4.107, 14.485], [1.624, 7.698, 15.958], [-0.079, 5.776, 12.508], [-0.433, 4.296, 17.258], [6.524, 5.754, 16.878], [4.957, 3.443, 17.209], [9.148, 3.24, 16.089], [8.351, 8.209, 15.836], [5.092, 0.525, 17.314], [0.48, 3.893, 14.255], [3.742, 9.869, 12.726], [6.389, 10.966, 14.741], [5.751, 4.882, 13.452], [7.586, 3.85, 17.013], [1.157, 3.278, 12.797], [0.313, 2.517, 15.475], [3.663, 8.72, 15.778], [4.887, 7.627, 17.165], [0.88, 8.818, 14.799], [3.256, 2.249, 15.49]]}, "run_times": ["melt and quench of 2 cells with the learned potential PET-MAD, 64 runs (162 atoms): 2,296 to 6,358 s each on 4 vCPUs (AMD EPYC, Intel Xeon).", "r²SCAN relaxation, 126 runs (162 atoms): 115 to 1,462 s each on 16 vCPUs (AMD EPYC, Intel Xeon).", "HSE06 single point, 4 runs (162 atoms): 617 to 666 s each on 16 vCPUs (AMD EPYC)."]}